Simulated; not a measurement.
{"formula": "FrSbO(OH)4", "space_group": "P-1", "property": "spin–orbit splittings at the band edges", "method": {"name": "r²SCAN with spin–orbit coupling", "program": "dft", "known_error": "In our tests on 11 semiconductors with no atom heavier than tellurium, r²SCAN's split-off energies were typically 5% under the measured ones (in Carrier and Wei, arXiv:cond-mat/0403409), while its gaps are usually too narrow, and its spin splittings have had only one test against measurement (Sakano et al., arXiv:1205.3005)."}, "notes": ["The bands, and so the gap, were made self-consistent with spin–orbit coupling, with no atom moved.", "The crystal has an inversion, which with time reversal keeps every level twofold, so no band's spins are split.", "Coordinates of k are in the reciprocal axes of the conventional cell.", "The remaining notes are on the crystal's structure and ground state.", "Nearly all the compounds of Fr from which the hull is built are copies of like elements' compounds, so a missing competing phase is likelier than usual.", "The gap in r²SCAN is typically 20 to 30% too narrow, by our tests."], "structure": {"cell": {"a": 6.631, "b": 6.649, "c": 7.553, "alpha": 88.82, "beta": 109.73, "gamma": 113.04}, "sites": [["Fr", "2i", 0.1661, 0.0062, 0.2897], ["Sb", "2i", 0.4579, 0.6271, 0.139], ["O", "2i", 0.2196, 0.5472, 0.261], ["O", "2i", 0.2511, 0.7261, 0.9303], ["O", "2i", 0.3196, 0.3259, 0.9973], ["O", "2i", 0.3382, 0.4614, 0.6363], ["O", "2i", 0.3757, 0.0698, 0.7296], ["H", "2i", 0.0873, 0.6189, 0.8749], ["H", "2i", 0.2836, 0.5514, 0.6909], ["H", "2i", 0.2785, 0.5162, 0.3917], ["H", "2i", 0.3465, 0.9579, 0.8159]], "relaxed_in": "r²SCAN", "starting_structure": "a guess, made by putting other elements into another crystal's structure, with its cell estimated from like compounds, by learned potentials and a fit to DFT's volumes"}, "values": {"r²SCAN_gap_without_the_coupling_eV": 4.11, "r²SCAN_gap_with_the_coupling_eV": 4.11, "valence_top_at": "near k = (0.27, 0.17, −0.46)", "conduction_bottom_at": "Γ", "valence_spin_splitting_meV": 0, "valence_spin_splitting_coefficient_α_eV_Å": 0, "conduction_spin_splitting_meV": 0, "conduction_spin_splitting_coefficient_α_eV_Å": 0}, "ground_state": {"method": "r²SCAN", "program": "dft", "energy_above_hull_meV_per_atom": 0, "magnetic_order": "none"}, "notes_on_the_results": {"notes": ["Without the coupling, neither edge is a threefold level that lies clear of the other bands, so no split-off energy is given."]}, "run_times": {"this_property": ["r²SCAN+SOC single point with band energies (22 atoms, 48 k-points, with a search for the band edges over many further k-points): 6.5 min on 16 vCPUs (AMD EPYC)."]}}